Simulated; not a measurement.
{"formula": "EuZrS3", "space_group": "Pnma", "property": "infrared spectrum", "method": {"name": "PBEsol+U (U = 8.8 eV on Eu), from the harmonic vibrations at Γ and the Born charges", "program": "dft", "known_error": "In our tests of r²SCAN on 200 measured infrared and Raman lines of 41 crystals, half of the frequencies were within 1.6% and nine in ten within 7%, soft ones worst, but no intensity was compared with a measurement; none of those tests was on a magnet or was in PBEsol+U."}, "notes": ["By symmetry, the optical modes are 7Ag + 5B1g + 7B2g + 5B3g, seen in Raman spectra alone; 9B1u + 7B2u + 9B3u, seen in infrared spectra alone; and 8Au, seen in neither.", "Only a few kinds of bond are examined in naming a mode's motion, so it may also stretch others.", "The lines are at their harmonic, transverse frequencies. Stability away from Γ wasn't calculated. Intensities are areas, averaged over directions and for a mole of the formula as it's written. A relative one has the largest as 100, and is null where symmetry forbids the line. Brackets give the direction of the field that is absorbed. Only the main shares of the kinetic energy are given.", "The remaining notes are on the crystal's structure and ground state.", "r²SCAN can make the volume of a compound of divalent Eu 5% too small.", "r²SCAN puts europium's filled 4f states too high, so the real gap may be much wider than r²SCAN's.", "r²SCAN can choose the wrong magnetic order, or give one to a crystal that really has none."], "caution": "Some of these results are doubtful; see the notes after them.", "structure": {"cell": {"a": 7.153, "b": 9.689, "c": 6.621}, "sites": [["Eu", "4c", 0.0924, 0.25, 0.4674], ["Zr", "4a", 0, 0, 0], ["S", "4c", 0.4733, 0.25, 0.6141], ["S", "8d", 0.192, 0.5571, 0.6837]], "relaxed_in": "r²SCAN", "starting_structure": "a calculated one from the Materials Project"}, "values": {"infrared_active_lines": 25, "strongest_line_cm-1": 297, "its_intensity_km_per_mol": 937, "total_intensity_km_per_mol": 5755, "highest_polar_longitudinal_frequency_cm-1": 389, "lines": [{"frequency_cm-1": 36, "symmetry": "Au", "relative_intensity": null, "raman_active": false, "kinetic_energy": "Zr 45%, Eu 36%, S 19%"}, {"frequency_cm-1": 50, "symmetry": "B2u (∥ b)", "relative_intensity": 6, "raman_active": false, "kinetic_energy": "Zr 81%"}, {"frequency_cm-1": 60, "symmetry": "B1u (∥ c)", "relative_intensity": 0, "raman_active": false, "kinetic_energy": "Eu 65%, S 22%"}, {"frequency_cm-1": 62, "symmetry": "B2g", "relative_intensity": null, "raman_active": true, "kinetic_energy": "Eu 91%"}, {"frequency_cm-1": 64, "symmetry": "B3u (∥ a)", "relative_intensity": 0, "raman_active": false, "kinetic_energy": "Eu 85%"}, {"frequency_cm-1": 69, "symmetry": "Ag", "relative_intensity": null, "raman_active": true, "kinetic_energy": "Eu 94%"}, {"frequency_cm-1": 70, "symmetry": "Au", "relative_intensity": null, "raman_active": false, "kinetic_energy": "Eu 52%, Zr 44%"}, {"frequency_cm-1": 71, "symmetry": "B3g", "relative_intensity": null, "raman_active": true, "kinetic_energy": "Eu 98%"}, {"frequency_cm-1": 72, "symmetry": "B1u (∥ c)", "relative_intensity": 21, "raman_active": false, "kinetic_energy": "Zr 62%, Eu 33%"}, {"frequency_cm-1": 80, "symmetry": "B1g", "relative_intensity": null, "raman_active": true, "kinetic_energy": "Eu 92%"}, {"frequency_cm-1": 80, "symmetry": "Ag", "relative_intensity": null, "raman_active": true, "kinetic_energy": "Eu 89%"}, {"frequency_cm-1": 81, "symmetry": "Au", "relative_intensity": null, "raman_active": false, "kinetic_energy": "Zr 92%"}, {"frequency_cm-1": 81, "symmetry": "B3u (∥ a)", "relative_intensity": 29, "raman_active": false, "kinetic_energy": "Zr 66%, Eu 26%"}, {"frequency_cm-1": 85, "symmetry": "B2u (∥ b)", "relative_intensity": 0, "raman_active": false, "kinetic_energy": "Zr 58%, Eu 25%, S 17%"}, {"frequency_cm-1": 90, "symmetry": "B2g", "relative_intensity": null, "raman_active": true, "kinetic_energy": "Eu 92%"}, {"frequency_cm-1": 116, "symmetry": "B1u (∥ c)", "relative_intensity": 66, "raman_active": false, "kinetic_energy": "S 60%, Eu 25%, Zr 15%"}, {"frequency_cm-1": 126, "symmetry": "Au", "relative_intensity": null, "raman_active": false, "kinetic_energy": "S 85%"}, {"frequency_cm-1": 126, "symmetry": "B3u (∥ a)", "relative_intensity": 22, "raman_active": false, "kinetic_energy": "S 69%, Zr 17%"}, {"frequency_cm-1": 128, "symmetry": "Ag", "relative_intensity": null, "raman_active": true, "kinetic_energy": "S 94%"}, {"frequency_cm-1": 131, "symmetry": "B2u (∥ b)", "relative_intensity": 81, "raman_active": false, "kinetic_energy": "S 66%, Zr 24%"}, {"frequency_cm-1": 138, "symmetry": "B2g", "relative_intensity": null, "raman_active": true, "kinetic_energy": "S 95%"}, {"frequency_cm-1": 139, "symmetry": "B1u (∥ c)", "relative_intensity": 4, "raman_active": false, "kinetic_energy": "S 93%"}, {"frequency_cm-1": 139, "symmetry": "B1g", "relative_intensity": null, "raman_active": true, "kinetic_energy": "S 96%"}, {"frequency_cm-1": 151, "symmetry": "Au", "relative_intensity": null, "raman_active": false, "kinetic_energy": "S 77%, Zr 20%"}, {"frequency_cm-1": 156, "symmetry": "B2u (∥ b)", "relative_intensity": 1, "raman_active": false, "kinetic_energy": "S 68%, Zr 24%"}, {"frequency_cm-1": 156, "symmetry": "B3u (∥ a)", "relative_intensity": 6, "raman_active": false, "kinetic_energy": "S 96%"}, {"frequency_cm-1": 163, "symmetry": "Ag", "relative_intensity": null, "raman_active": true, "kinetic_energy": "S 98%"}, {"frequency_cm-1": 164, "symmetry": "B3g", "relative_intensity": null, "raman_active": true, "kinetic_energy": "S 100%"}, {"frequency_cm-1": 168, "symmetry": "B3u (∥ a)", "relative_intensity": 9, "raman_active": false, "kinetic_energy": "S 47%, Zr 34%, Eu 19%"}, {"frequency_cm-1": 168, "symmetry": "B1u (∥ c)", "relative_intensity": 3, "raman_active": false, "kinetic_energy": "S 61%, Eu 22%, Zr 17%"}, {"frequency_cm-1": 173, "symmetry": "B2g", "relative_intensity": null, "raman_active": true, "kinetic_energy": "S 94%"}, {"frequency_cm-1": 181, "symmetry": "B3u (∥ a)", "relative_intensity": 76, "raman_active": false, "kinetic_energy": "S 62%, Zr 29%"}, {"frequency_cm-1": 193, "symmetry": "B1g", "relative_intensity": null, "raman_active": true, "kinetic_energy": "S 96%"}, {"frequency_cm-1": 205, "symmetry": "Ag", "relative_intensity": null, "raman_active": true, "kinetic_energy": "S 94%"}, {"frequency_cm-1": 209, "symmetry": "B1u (∥ c)", "relative_intensity": 0, "raman_active": false, "kinetic_energy": "S 78%, Zr 21%"}, {"frequency_cm-1": 219, "symmetry": "B2u (∥ b)", "relative_intensity": 19, "raman_active": false, "kinetic_energy": "Zr 71%, S 29%", "motion": "stretches Zr–S"}, {"frequency_cm-1": 221, "symmetry": "B3g", "relative_intensity": null, "raman_active": true, "kinetic_energy": "S 98%"}, {"frequency_cm-1": 226, "symmetry": "Au", "relative_intensity": null, "raman_active": false, "kinetic_energy": "Zr 77%, S 21%", "motion": "stretches Zr–S"}, {"frequency_cm-1": 229, "symmetry": "B2g", "relative_intensity": null, "raman_active": true, "kinetic_energy": "S 100%"}, {"frequency_cm-1": 230, "symmetry": "Ag", "relative_intensity": null, "raman_active": true, "kinetic_energy": "S 97%"}, {"frequency_cm-1": 233, "symmetry": "B2g", "relative_intensity": null, "raman_active": true, "kinetic_energy": "S 95%"}, {"frequency_cm-1": 234, "symmetry": "B1u (∥ c)", "relative_intensity": 4, "raman_active": false, "kinetic_energy": "Zr 79%, S 19%", "motion": "stretches Zr–S"}, {"frequency_cm-1": 237, "symmetry": "B3u (∥ a)", "relative_intensity": 0, "raman_active": false, "kinetic_energy": "Zr 50%, S 49%", "motion": "stretches Zr–S"}, {"frequency_cm-1": 240, "symmetry": "B1u (∥ c)", "relative_intensity": 25, "raman_active": false, "kinetic_energy": "Zr 59%, S 39%", "motion": "stretches Zr–S"}, {"frequency_cm-1": 261, "symmetry": "B3u (∥ a)", "relative_intensity": 8, "raman_active": false, "kinetic_energy": "Zr 60%, S 39%", "motion": "stretches Zr–S"}, {"frequency_cm-1": 277, "symmetry": "B2u (∥ b)", "relative_intensity": 1, "raman_active": false, "kinetic_energy": "S 92%", "motion": "stretches Zr–S"}, {"frequency_cm-1": 280, "symmetry": "Au", "relative_intensity": null, "raman_active": false, "kinetic_energy": "S 94%", "motion": "stretches Zr–S"}, {"frequency_cm-1": 280, "symmetry": "B3u (∥ a)", "relative_intensity": 72, "raman_active": false, "kinetic_energy": "S 94%", "motion": "stretches Zr–S"}, {"frequency_cm-1": 284, "symmetry": "B1u (∥ c)", "relative_intensity": 60, "raman_active": false, "kinetic_energy": "S 95%", "motion": "stretches Zr–S"}, {"frequency_cm-1": 295, "symmetry": "Au", "relative_intensity": null, "raman_active": false, "kinetic_energy": "S 91%", "motion": "stretches Zr–S"}, {"frequency_cm-1": 297, "symmetry": "B1g", "relative_intensity": null, "raman_active": true, "kinetic_energy": "S 100%", "motion": "stretches Zr–S"}, {"frequency_cm-1": 297, "symmetry": "B2u (∥ b)", "relative_intensity": 100, "raman_active": false, "kinetic_energy": "S 92%", "motion": "stretches Zr–S"}, {"frequency_cm-1": 303, "symmetry": "B3g", "relative_intensity": null, "raman_active": true, "kinetic_energy": "S 100%", "motion": "stretches Zr–S"}, {"frequency_cm-1": 304, "symmetry": "Ag", "relative_intensity": null, "raman_active": true, "kinetic_energy": "S 100%", "motion": "stretches Zr–S"}, {"frequency_cm-1": 382, "symmetry": "B1g", "relative_intensity": null, "raman_active": true, "kinetic_energy": "S 100%", "motion": "stretches Zr–S"}, {"frequency_cm-1": 384, "symmetry": "B2g", "relative_intensity": null, "raman_active": true, "kinetic_energy": "S 100%", "motion": "stretches Zr–S"}, {"frequency_cm-1": 407, "symmetry": "B3g", "relative_intensity": null, "raman_active": true, "kinetic_energy": "S 100%", "motion": "stretches Zr–S"}]}, "ground_state": {"method": "r²SCAN", "program": "dft", "energy_above_hull_meV_per_atom": 0, "magnetic_order": "antiferromagnetic", "kind_of_order_is_decided_in_this_method": false}, "notes_on_the_results": {"notes": ["In r²SCAN the gap is under 0.3 eV, so the crystal was relaxed again in PBEsol+U, with a U of 8.8 eV on Eu. These results are for that crystal, and the structure that is given is the one from which it began. The new cell is 1.5% smaller, and its gap on the k-mesh is 1.10 eV.", "The second strongest line, at 131 cm⁻¹, is 81% as strong as the strongest, so a small error could make them change places.", "The Born charges, as means over directions and each element's atoms, are 2.45 for Eu, 7.36 for Zr and −3.27 for S. A line's dipole needn't follow from the mean Born charges, since their principal values run from −5.91 to −1.69 for S.", "The remaining notes are on the crystal's structure and ground state.", "The magnetic order is undecided, since the lowest states are too close to rank with confidence."]}, "run_times": {"this_property": ["PBEsol+U single point (20 atoms, 24 k-points, spin-polarised): 36 s on 4 vCPUs (Intel Xeon).", "PBEsol+U single point (20 atoms, 96 k-points, spin-polarised): 12 s on 16 vCPUs (AMD EPYC).", "PBEsol+U relaxation (20 atoms, 24 k-points, spin-polarised, 5 steps): 44 s on 16 vCPUs (Intel Xeon).", "PBEsol+U single point with band energies, 4 runs (20 atoms, 96 k-points, spin-polarised): from 12 s (bands at 7 k-points) to 59 s (bands at 57 k-points) on 16 vCPUs, summing to 2.4 min.", "PBEsol+U DFPT Γ-point phonons, permittivity and Born charges with their ground state (20 atoms, 72 k-points, 144-point k-mesh for the density and further k-points of its own for the field's response, spin-polarised): 21 min on 16 vCPUs (Intel Xeon).", "Together these used 6.6 vCPU-hours."]}}